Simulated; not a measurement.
{"material": "amorphous SiO₂/largely crystalline HfO₂ with an oxide layer of 75% Sc and 25% Al", "family": "dipole layers between amorphous silica and largely crystalline hafnia", "design": {"dopant": "Sc", "codopant": "Al", "share": 25}, "added_cations_1e14_per_cm2": {"Al": 1.81, "Sc": 5.44}, "method": "Learned potentials made this structure. NEP89 quenched the two films, and PET-MAD relaxed them, and then, with every mass set to 25 u, melted the middle of the stack at 5000 K, held it at 3200 K for 4.5 ps, cooled it to 1400 K in 9 ps and then to 100 K, and relaxed it. r²SCAN at 500 eV (PAW, Γ point, dipole correction) then relaxed it for up to 12 steps, towards 0.12 eV/Å. Atoms tagged 0 stayed where the potentials put them, and those tagged 2 moved as one body. The undoped stacks' and crystalline oxides' values were calculated beforehand in the DFT code, with the same PAW files. A threshold shift is the vacuum step of a blank, which is the same stack with a layer of HfO₂, less this stack's.", "check_against_measurements": "This method missed its check: for six elements, differences between mean shifts were 0.32 V off, where 0.25 was allowed and predicting no change gives 0.44. That supports a large change's direction, and not its size. The other quantities are unchecked. Measured with Al alone, in other stacks: +40 mV for each 10¹⁴/cm² (Suarez-Segovia et al., IEEE Electron Device Letters), and +0.12 V for 0.56 nm of its oxide (Zheng et al., IEEE Transactions on Electron Devices, 2022). Measured with Sc alone, in other stacks: −0.05 V for a whole film of its oxide, with fixed charge taken out (Adachi et al., ECS Transactions 11(4), 157, 2007).", "limits": "There is no silicon channel, gate metal or fixed charge, and the layer was put at the interface by hand. The potentials have no explicit long-range electrostatics. PET-MAD's energies favour large dipoles more than r²SCAN's do, so it probably exaggerates differences between layers. The slab's free faces can set its gap. The melt's height is fixed by an assumed volume for each oxide, which the added thickness mostly repeats.", "note": "This is one small glass. Its step scatters from glass to glass by 0.6 to 1.2 V, depending on the layer, so only the mean of many is a prediction. A state's shares are as the DFT code divides it among the atoms, and another division would give other shares.", "zero_of_the_shifts": "The blank only adds HfO₂ to HfO₂, which should shift nothing, yet its vacuum step lies 0.26 ± 0.05 V from that of the stack with no layer, for an unknown cause. So the zero of these shifts is unsure by about that much, and those from the blank were mostly more negative than the measured ones. This layer's mean shift is negative from the blank and positive from the stack with no layer, so the calculation doesn't show which way it moves a threshold.", "threshold_shift_of_all_cells_V": {"mean": -0.063, "standard_error": 0.067, "cells": 127, "mean_from_the_stack_with_no_layer": 0.198}, "r2SCAN": {"vacuum_step_hafnia_less_silica_eV": -0.153, "slab_gap_eV": 3.93, "highest_filled_state_shares": {"O": 0.95, "Si": 0.0, "Hf": 0.05, "Sc": 0.0, "Al": 0.0}, "lowest_empty_state_shares": {"O": 0.63, "Si": 0.33, "Hf": 0.01, "Sc": 0.03, "Al": 0.0}, "threshold_shift_V": -0.797, "largest_force_left_eV_per_angstrom": 0.071, "dopants": {"Al": {"effective_coordination_number": 4.43, "oxygen_bond_angstrom": 1.813, "share_of_its_oxygens_on_Si": 0.22, "share_of_its_oxygens_on_Hf": 0.67}, "Sc": {"effective_coordination_number": 5.21, "oxygen_bond_angstrom": 2.112, "share_of_its_oxygens_on_Si": 0.38, "share_of_its_oxygens_on_Hf": 0.72}}, "Si_O_Si_bridges": 43, "oxygens_on_one_Si": 11, "O_O_bonds": 0}, "structure_from_the_learned_potentials": {"cell_angstrom": [10.5, 10.5, 29.0], "elements": "O O O O Si O O Si O O O Si O O Si O O Si O O O O O O O O O O Si O Si O Si O O Si O Si O O O O Si O Si O O Si O O Si Si Si O O Si O O O O O Si Si O Si Si O Si Si Si O O O O O O O O O O Hf Hf Hf Hf Hf O Hf O O Hf Hf O O O O O O O O Hf O O O Hf Hf O Hf O O Hf Hf O Hf O O Hf O O O O O O Hf O O Hf Hf Hf O O Hf Hf Hf O Hf O O O O O O O O O O O Sc Sc O Sc O Sc Sc O Al Sc O O O O O O Al O", "tags": "01000010101100001000110010110110011101110110101010101000111111100011011021212121222121112212122222112212122111122221211112211211211122221111122111111111111111111111", "positions_angstrom": [[1.927, 1.31, 7.824], [8.555, 9.61, 9.97], [3.949, 4.829, 6.053], [0.362, 1.265, 5.703], [1.901, 1.433, 6.191], [4.692, 8.739, 5.569], [5.605, 6.967, 11.964], [2.369, 4.428, 6.183], [4.698, 1.237, 12.107], [0.579, 6.617, 7.626], [0.968, 8.553, 12.044], [7.124, 7.606, 12.404], [9.398, 4.539, 7.404], [5.057, 4.369, 8.253], [8.849, 8.543, 6.248], [2.846, 0.21, 5.676], [1.712, 2.046, 16.358], [0.757, 1.27, 8.94], [10.086, 7.746, 5.527], [2.122, 8.178, 6.048], [9.708, 0.171, 12.188], [1.65, 2.054, 13.621], [7.41, 8.107, 5.616], [7.438, 3.297, 8.629], [5.678, 3.0, 10.576], [5.612, 6.641, 6.862], [5.124, 7.944, 9.765], [2.827, 8.199, 10.227], [5.364, 5.053, 6.822], [9.192, 4.066, 11.445], [1.944, 7.689, 13.121], [6.166, 9.104, 7.687], [8.04, 3.655, 7.152], [1.063, 6.809, 14.085], [0.228, 5.01, 9.72], [9.62, 8.8, 9.136], [9.86, 1.13, 8.136], [4.018, 0.032, 11.246], [4.073, 3.897, 13.424], [0.582, 2.409, 10.081], [2.357, 2.89, 5.629], [7.105, 4.781, 12.842], [7.94, 5.143, 11.504], [6.804, 4.389, 6.341], [0.243, 3.866, 10.868], [1.598, 4.3, 7.638], [4.486, 9.184, 12.065], [5.981, 8.136, 6.379], [4.285, 3.271, 16.044], [1.528, 5.65, 5.428], [6.152, 1.948, 11.721], [9.491, 1.085, 6.548], [6.206, 3.978, 9.404], [8.904, 10.156, 6.097], [3.611, 9.394, 7.875], [0.962, 7.053, 6.109], [2.503, 9.065, 13.807], [0.677, 10.123, 9.467], [0.218, 7.89, 9.818], [2.385, 0.069, 11.239], [6.959, 5.179, 10.193], [8.34, 10.289, 11.461], [4.214, 7.768, 11.181], [8.875, 8.168, 7.822], [4.966, 9.235, 8.766], [0.256, 5.11, 8.142], [3.192, 6.912, 12.304], [0.729, 1.928, 15.037], [3.306, 9.262, 6.275], [1.418, 8.906, 10.481], [4.783, 0.014, 9.797], [8.444, 2.309, 6.328], [2.524, 6.6, 23.51], [4.264, 6.894, 14.864], [2.52, 1.351, 23.513], [7.333, 1.022, 11.143], [6.022, 9.04, 23.569], [9.51, 0.025, 19.879], [4.269, 1.39, 21.559], [9.807, 2.664, 14.904], [9.523, 5.229, 22.039], [4.272, 2.644, 23.143], [0.773, 7.892, 23.14], [7.975, 6.49, 19.389], [7.771, 7.893, 23.14], [2.567, 0.306, 19.994], [5.024, 2.216, 14.596], [7.327, 8.348, 18.895], [7.771, 1.393, 21.558], [0.772, 2.642, 23.141], [0.768, 1.032, 19.4], [2.523, 9.041, 23.572], [5.898, 8.271, 16.359], [0.774, 4.114, 21.752], [0.768, 1.392, 21.557], [2.523, 3.792, 23.57], [9.521, 6.597, 23.511], [7.77, 6.643, 21.556], [6.602, 2.367, 13.218], [2.391, 10.465, 16.555], [6.02, 6.6, 23.51], [9.522, 3.788, 23.564], [6.274, 5.072, 15.288], [2.525, 10.479, 22.044], [5.921, 4.011, 17.224], [6.022, 1.351, 23.513], [6.022, 5.229, 22.04], [4.18, 0.447, 14.981], [9.677, 7.532, 19.073], [9.256, 9.133, 18.109], [4.097, 1.585, 19.404], [7.772, 9.366, 21.753], [6.022, 10.48, 22.043], [9.523, 9.037, 23.564], [6.023, 3.791, 23.567], [7.918, 1.511, 19.32], [4.27, 6.641, 21.554], [8.297, 6.742, 11.675], [6.9, 7.344, 13.978], [2.444, 5.265, 19.898], [6.053, 5.538, 19.928], [4.272, 4.114, 21.753], [4.272, 7.891, 23.141], [6.679, 2.616, 15.754], [0.765, 10.196, 17.819], [7.773, 2.644, 23.141], [0.632, 4.287, 19.309], [7.588, 6.847, 15.876], [4.272, 9.364, 21.754], [4.439, 3.393, 18.584], [5.217, 5.626, 13.699], [4.24, 6.114, 19.402], [9.524, 10.479, 22.041], [0.776, 9.365, 21.754], [2.523, 5.229, 22.04], [7.772, 4.116, 21.752], [8.945, 5.393, 15.195], [4.48, 7.89, 18.575], [1.988, 2.675, 18.971], [9.002, 8.086, 16.409], [7.101, 3.021, 18.475], [9.523, 1.347, 23.513], [0.771, 6.64, 21.556], [0.934, 4.926, 17.472], [3.955, 0.494, 17.742], [7.776, 0.148, 17.858], [4.375, 8.973, 14.554], [7.998, 3.634, 14.548], [1.794, 4.329, 15.008], [2.682, 3.764, 17.068], [9.436, 5.121, 19.949], [1.06, 0.035, 13.007], [0.413, 5.616, 15.529], [9.878, 2.538, 19.2], [2.252, 3.749, 13.407], [5.938, 9.49, 18.151], [7.275, 5.748, 17.583], [1.342, 4.16, 11.973], [3.204, 8.684, 16.314], [0.754, 0.253, 15.016], [4.204, 5.644, 17.37], [7.414, 9.173, 12.221], [4.356, 7.349, 16.747], [5.922, 0.534, 19.759]]}, "structure_after_r2SCAN": {"cell_angstrom": [10.5, 10.5, 29.0], "elements": "O O O O Si O O Si O O O Si O O Si O O Si O O O O O O O O O O Si O Si O Si O O Si O Si O O O O Si O Si O O Si O O Si Si Si O O Si O O O O O Si Si O Si Si O Si Si Si O O O O O O O O O O Hf Hf Hf Hf Hf O Hf O O Hf Hf O O O O O O O O Hf O O O Hf Hf O Hf O O Hf Hf O Hf O O Hf O O O O O O Hf O O Hf Hf Hf O O Hf Hf Hf O Hf O O O O O O O O O O O Sc Sc O Sc O Sc Sc O Al Sc O O O O O O Al O", "tags": "01000010101100001000110010110110011101110110101010101000111111100011011021212121222121112212122222112212122111122221211112211211211122221111122111111111111111111111", "positions_angstrom": [[1.927, 1.31, 7.824], [8.472, 9.623, 9.927], [3.949, 4.829, 6.053], [0.362, 1.265, 5.703], [1.901, 1.433, 6.191], [4.692, 8.739, 5.569], [5.473, 6.916, 11.864], [2.369, 4.428, 6.183], [4.573, 1.251, 12.032], [0.579, 6.617, 7.626], [0.895, 8.503, 12.02], [6.94, 7.607, 12.389], [9.398, 4.539, 7.404], [5.057, 4.369, 8.253], [8.849, 8.543, 6.248], [2.846, 0.21, 5.676], [1.379, 1.939, 16.332], [0.757, 1.27, 8.94], [10.086, 7.746, 5.527], [2.122, 8.178, 6.048], [9.604, 0.126, 12.135], [1.468, 1.979, 13.603], [7.41, 8.107, 5.616], [7.438, 3.297, 8.629], [5.644, 3.017, 10.562], [5.612, 6.641, 6.862], [5.058, 7.934, 9.731], [2.738, 8.104, 10.175], [5.364, 5.053, 6.822], [9.093, 4.082, 11.435], [1.851, 7.66, 13.14], [6.166, 9.104, 7.687], [8.04, 3.655, 7.152], [0.925, 6.781, 14.072], [0.185, 4.988, 9.712], [9.593, 8.842, 9.137], [9.86, 1.13, 8.136], [3.939, 0.014, 11.197], [3.879, 3.867, 13.369], [0.532, 2.394, 10.083], [2.357, 2.89, 5.629], [6.934, 4.78, 12.818], [7.834, 5.151, 11.533], [6.804, 4.389, 6.341], [0.138, 3.854, 10.864], [1.598, 4.3, 7.638], [4.379, 9.162, 12.006], [5.981, 8.136, 6.379], [3.953, 3.192, 15.989], [1.528, 5.65, 5.428], [6.051, 1.941, 11.71], [9.491, 1.085, 6.548], [6.2, 3.983, 9.4], [8.904, 10.156, 6.097], [3.611, 9.394, 7.875], [0.962, 7.053, 6.109], [2.376, 9.081, 13.771], [0.613, 10.075, 9.406], [0.128, 7.87, 9.83], [2.298, 0.004, 11.136], [6.933, 5.206, 10.165], [8.223, 10.266, 11.424], [4.114, 7.746, 11.133], [8.875, 8.168, 7.822], [4.966, 9.235, 8.766], [0.256, 5.11, 8.142], [3.099, 6.888, 12.295], [0.466, 1.896, 14.965], [3.306, 9.262, 6.275], [1.358, 8.858, 10.465], [4.764, 0.015, 9.778], [8.444, 2.309, 6.328], [1.925, 6.573, 23.439], [3.907, 6.839, 14.813], [1.921, 1.324, 23.442], [7.234, 1.019, 11.133], [5.423, 9.013, 23.498], [8.921, 0.01, 19.816], [3.67, 1.363, 21.488], [9.601, 2.731, 14.822], [8.924, 5.202, 21.968], [3.674, 2.616, 23.072], [0.174, 7.865, 23.07], [7.422, 6.481, 19.348], [7.172, 7.866, 23.069], [1.979, 0.257, 19.917], [4.877, 2.223, 14.581], [6.777, 8.35, 18.864], [7.172, 1.366, 21.487], [0.174, 2.615, 23.07], [0.188, 1.03, 19.369], [1.924, 9.014, 23.501], [5.421, 8.246, 16.318], [0.175, 4.087, 21.682], [0.169, 1.364, 21.486], [1.924, 3.764, 23.499], [8.922, 6.57, 23.44], [7.171, 6.615, 21.485], [6.474, 2.358, 13.21], [1.801, 10.318, 16.617], [5.422, 6.572, 23.44], [8.924, 3.761, 23.493], [5.926, 5.079, 15.207], [1.926, 10.452, 21.973], [5.478, 4.033, 17.193], [5.423, 1.323, 23.442], [5.423, 5.202, 21.969], [4.289, 0.396, 14.877], [9.12, 7.484, 18.955], [8.652, 9.129, 18.085], [3.515, 1.536, 19.345], [7.173, 9.338, 21.682], [5.423, 10.452, 21.972], [8.924, 9.01, 23.493], [5.424, 3.764, 23.496], [7.347, 1.495, 19.273], [3.671, 6.613, 21.483], [8.178, 6.742, 11.774], [6.549, 7.416, 13.948], [1.856, 5.253, 19.815], [5.465, 5.513, 19.84], [3.673, 4.086, 21.682], [3.673, 7.864, 23.07], [6.449, 2.703, 15.777], [0.187, 10.14, 17.799], [7.174, 2.616, 23.07], [0.084, 4.275, 19.198], [7.211, 6.836, 15.836], [3.673, 9.336, 21.683], [3.895, 3.326, 18.488], [4.912, 5.658, 13.612], [3.661, 6.116, 19.352], [8.925, 10.452, 21.97], [0.177, 9.338, 21.683], [1.924, 5.201, 21.969], [7.173, 4.088, 21.681], [8.623, 5.46, 15.178], [3.953, 7.857, 18.504], [1.44, 2.642, 18.945], [8.471, 8.227, 16.314], [6.547, 3.044, 18.512], [8.924, 1.32, 23.442], [0.172, 6.613, 21.485], [0.496, 4.852, 17.352], [3.429, 0.411, 17.697], [7.175, 0.163, 17.798], [4.255, 8.976, 14.614], [7.734, 3.674, 14.536], [1.56, 4.235, 14.976], [2.309, 3.693, 17.028], [8.875, 5.092, 19.867], [0.931, -0.034, 12.976], [0.129, 5.505, 15.41], [9.309, 2.516, 19.105], [2.091, 3.669, 13.404], [5.366, 9.499, 18.107], [6.797, 5.757, 17.525], [1.217, 4.137, 11.981], [2.755, 8.643, 16.255], [0.419, 0.207, 14.938], [3.716, 5.597, 17.309], [7.274, 9.158, 12.162], [3.878, 7.289, 16.675], [5.339, 0.499, 19.708]]}, "run_times": ["melt and quench of 2 cells with the learned potential PET-MAD, 64 runs (164 atoms): 2,057 to 5,938 s each on 4 vCPUs (AMD EPYC, Intel Xeon).", "r²SCAN relaxation, 128 runs (164 atoms): 103 to 852 s each on 16 vCPUs (AMD EPYC, Intel Xeon).", "HSE06 single point, 4 runs (164 atoms): 403 to 654 s each on 16 vCPUs (AMD EPYC)."]}